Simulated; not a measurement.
{"formula": "Sr2Ca2P2O", "space_group": "I4/mmm", "property": "band gap under pressure", "method": {"name": "r²SCAN, from cells of slightly less and more volume with the shape and atoms relaxed, at 0 K", "program": "dft", "known_error": "In our tests of r²SCAN on nine mostly stiff crystals without moments, the gap's dE/d ln V was on average 1.0 eV from the measured one and its dE/dP 7 meV per GPa, though a soft crystal's error per GPa can be many times that."}, "notes": ["The remaining notes are on the crystal's structure and ground state.", "The gap in r²SCAN is typically 20 to 30% too narrow, by our tests."], "structure": {"cell": {"a": 4.56, "c": 15.808}, "sites": [["Sr", "4e", 0, 0, 0.1716], ["Ca", "4c", 0, 0.5, 0], ["P", "4e", 0, 0, 0.369], ["O", "2a", 0, 0, 0]], "relaxed_in": "r²SCAN", "starting_structure": "a calculated one, made by putting other elements into a structure from the Materials Project or the Crystallography Open Database and relaxing it with the learned potential PET-OMat"}, "values": {"gap_slope_with_pressure_meV_per_GPa": -30.4, "gap_slope_with_log_volume_eV": 1.86, "least_direct_gap_slope_with_log_volume_eV": 1.86, "hydrostatic_bulk_modulus_GPa": 61.2}, "ground_state": {"method": "r²SCAN", "program": "dft", "energy_above_hull_meV_per_atom": 0, "band_gap_eV": 1.51, "magnetic_order": "none"}, "notes_on_the_results": {"notes": ["With 2% less and more volume (steps of 0.02 in ln V), and the shape and atoms relaxed, the pressure changes by +1.28 and −1.17 GPa, which is a bulk modulus of 61.2 GPa. Each 1% of volume changes a by 0.31% and c by 0.38%.", "The r²SCAN gap changes by −38 meV when squeezed and by +36 meV when stretched, so dE/d ln V is 1.86 eV and dE/dP is −30.4 meV per GPa.", "The gap stays direct, so the least direct gap has nearly the same slope."]}, "run_times": {"this_property": ["r²SCAN relaxation in a fixed cell, 5 runs (7 atoms, 243 k-points): from 9 s (1 step) to 14 s (2 steps) on 4 vCPUs (AMD EPYC), summing to 61 s.", "r²SCAN single point with band energies, 3 runs (7 atoms, 75 k-points, bands at 40 k-points): 9 to 14 s each on 4 vCPUs (AMD EPYC), summing to 33 s.", "Together these used 6.3 vCPU-minutes."]}}